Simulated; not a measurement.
{"formula": "RhIr3Ge4", "space_group": "Pm", "property": "electric field gradients and quadrupole couplings", "method": {"name": "r²SCAN", "program": "dft", "known_error": "These runs use's own PAW data, which differ from the ground state's."}, "notes": ["The gradients are for atoms at rest. Vzz is the tensor's principal value of largest size. A coupling is the size of eQVzz/h, for the isotope's tabulated quadrupole moment Q (Stone, IAEA, INDC(NDS)-0833, 2021). A site's number counts its element's sites in the structure's order.", "Spin–orbit coupling is left out, which can move the gradients at and beside Ir. In our tests it moved some heavy elements' by next to nothing, and Bi's in Bi₂Se₃ by over half."], "caution": "Some of these results are doubtful; see the notes after them.", "structure": {"cell": {"a": 5.589, "b": 3.527, "c": 6.298, "beta": 89.98}, "sites": [["Rh", "1a", 0, 0, 0], ["Ir", "1a", 0.4996, 0, 0.0846], ["Ir", "1b", 0.0054, 0.5, 0.5826], ["Ir", "1b", 0.505, 0.5, 0.5008], ["Ge", "1a", 0.31, 0, 0.7178], ["Ge", "1a", 0.8083, 0, 0.3675], ["Ge", "1b", 0.1983, 0.5, 0.214], ["Ge", "1b", 0.6953, 0.5, 0.8682]], "relaxed_in": "r²SCAN", "starting_structure": "a calculated one from the Open Quantum Materials Database"}, "values": {"sites": {"Rh": {"Vzz_1e21_V_per_m2": 7.45, "asymmetry": 0.75}, "Ir1": {"Vzz_1e21_V_per_m2": 20.5, "asymmetry": 0.61, "Vzz_axis": "along b", "isotope": "191Ir", "quadrupole_coupling_size_MHz": 404, "highest_NQR_line_MHz": 214}, "Ir2": {"Vzz_1e21_V_per_m2": 19.9, "asymmetry": 0.73, "Vzz_axis": "along b", "isotope": "191Ir", "quadrupole_coupling_size_MHz": 393, "highest_NQR_line_MHz": 213}, "Ir3": {"Vzz_1e21_V_per_m2": 20.5, "asymmetry": 0.63, "Vzz_axis": "along b", "isotope": "191Ir", "quadrupole_coupling_size_MHz": 405, "highest_NQR_line_MHz": 216}, "Ge1": {"Vzz_1e21_V_per_m2": -6.71, "asymmetry": 0.34, "isotope": "73Ge", "quadrupole_coupling_size_MHz": 31.8, "highest_NQR_line_MHz": 5.25}, "Ge2": {"Vzz_1e21_V_per_m2": -8.1, "asymmetry": 0.47, "isotope": "73Ge", "quadrupole_coupling_size_MHz": 38.4, "highest_NQR_line_MHz": 6.28}, "Ge3": {"Vzz_1e21_V_per_m2": -6.32, "asymmetry": 0.29, "isotope": "73Ge", "quadrupole_coupling_size_MHz": 29.9, "highest_NQR_line_MHz": 4.96}, "Ge4": {"Vzz_1e21_V_per_m2": -7.96, "asymmetry": 0.4, "isotope": "73Ge", "quadrupole_coupling_size_MHz": 37.7, "highest_NQR_line_MHz": 6.21}}}, "ground_state": {"method": "r²SCAN", "program": "dft", "energy_above_hull_meV_per_atom": 0, "magnetic_order": "none"}, "notes_on_the_results": {"notes": ["By Löwdin's projections in the DFT code, Ir1's d orbitals hold 8.10 electrons, and dxy + dx²−y² − (dxz + dyz)/2 − dz² is −0.07, with z along the axis of Vzz; Ir2's d orbitals hold 8.10 electrons, and dxy + dx²−y² − (dxz + dyz)/2 − dz² is −0.08, with z along the axis of Vzz; Ir3's d orbitals hold 8.10 electrons, and dxy + dx²−y² − (dxz + dyz)/2 − dz² is −0.07, with z along the axis of Vzz. These counts move charge from anions to cations, so they compare only between sites with like neighbours, and to about 0.03 electron. A positive imbalance makes Vzz more positive, but uneven p orbitals, which aren't counted, often outweigh it.", "The gradient at Ir1, Ir2 and Ir3 is less sure than the known error says.", "At Rh, Ge1, Ge2, Ge3 and Ge4, a coarser mesh of k-points may change the gradient by up to a quarter, or by 0.04 × 10²¹ V/m² where it is small."]}, "run_times": {"this_property": ["r²SCAN single point with electric field gradients (8 atoms, 3,192 k-points): 1.9 min on 16 vCPUs (Intel Xeon).", "r²SCAN single point with electric field gradients on a coarser k-mesh as a check (8 atoms, 1,456 k-points): 1.7 min on 4 vCPUs (Intel Xeon).", "r²SCAN single point (8 atoms, 672 k-points): 30 s on 16 vCPUs (AMD EPYC).", "Together these used 46 vCPU-minutes."]}}